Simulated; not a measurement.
{"formula": "Na2CaZrSi2O7F2", "space_group": "P2_1/c", "property": "refractive index and optical absorption", "method": {"name": "r²SCAN by independent particles, moved to HSE06's gap, without excitons, local fields, phonons or spin–orbit coupling", "program": "dft", "known_error": "In our tests on 54 crystals with direct gaps over 1.2 eV, it missed the refractive index measured below the gap by 3% on average, while Abbe numbers were about a quarter too high, and absorption near the edge was often only half the measured."}, "notes": ["The onsets share the error of HSE06's gap. In our tests on 19 crystals other than halides to which it gave over 6 eV, HSE06 missed the measured gap, mostly an edge of absorption, by 0.65 eV on average, and was usually too narrow.", "Coordinates of k are in the reciprocal axes of the conventional cell.", "The remaining notes are on the crystal's structure and ground state.", "The gap in r²SCAN is typically 20 to 30% too narrow, by our tests."], "values": {"refractive_index_at_long_wavelengths": 1.62, "electronic_permittivity": 2.63, "refractive_index_at_589_nm": 1.64, "birefringence_at_long_wavelengths": 0.007, "birefringence_at_589_nm": 0.008, "abbe_number": 58, "onset_of_direct_absorption_at_1_per_μm_eV": 6.84, "onset_above_band_gap_eV": 0.11, "onset_of_direct_absorption_at_10_per_μm_eV": 7.01, "direct_absorption_at_589_nm_per_μm": 0, "efficiency_of_an_ideal_solar_cell_0.5_μm_thick_by_direct_absorption_percent": 0.0}, "structure": {"cell": {"a": 7.276, "b": 10.495, "c": 10.018, "beta": 89.93}, "sites": [["Na", "4e", 0.1139, 0.0743, 0.1182], ["Na", "4e", 0.3721, 0.5648, 0.3781], ["Ca", "4e", 0.1278, 0.7017, 0.1076], ["Zr", "4e", 0.3735, 0.197, 0.3892], ["Si", "4e", 0.097, 0.1193, 0.6697], ["Si", "4e", 0.3457, 0.6203, 0.8345], ["O", "4e", 0.1253, 0.6507, 0.8382], ["O", "4e", 0.1343, 0.5194, 0.226], ["O", "4e", 0.1625, 0.143, 0.5156], ["O", "4e", 0.1666, 0.2363, 0.7648], ["O", "4e", 0.381, 0.0245, 0.2861], ["O", "4e", 0.4126, 0.6464, 0.9859], ["O", "4e", 0.4221, 0.7285, 0.7333], ["F", "4e", 0.1331, 0.611, 0.5168], ["F", "4e", 0.3742, 0.1267, 0.9879]], "relaxed_in": "r²SCAN", "starting_structure": "a measured one from the Crystallography Open Database"}, "ground_state": {"method": "r²SCAN", "program": "dft", "energy_above_hull_meV_per_atom": 0, "magnetic_order": "none"}, "notes_on_the_results": {"notes": ["Every transition is moved up by 1.20 eV, which makes the least direct gap 6.80 eV, as in HSE06. The band gap in HSE06 is 6.74 eV, and without phonons nothing is absorbed between the two.", "The transition across r²SCAN's least direct gap, at a point near k = (0, 0.22, 0), is weak: its Kane energy 2|p|²/m is 0.11 eV, as a mean over polarisations. That is summed over the 2 transitions within about 0.03 eV of the lowest. The first transition at that point whose mean Kane energy is 1 eV or more lies 0.47 eV higher.", "Some polarisation reaches 1 per μm at 6.80 eV, and at 6.93 eV all of them do, a spread of 0.13 eV. The first polarisation lies along b and the last at 24° from a, 90° apart.", "Up to 14 eV, the mean ε₂, smoothed by 0.1 eV, has peaks of 2.0 at 8.1 eV and 2.8 at 11.0 eV."]}, "run_times": {"this_property": ["HSE06 single point with band energies (60 atoms, 12 k-points, bands at 8 k-points): 51 s on 32 vCPUs (AMD EPYC).", "r²SCAN single point with independent-particle optics (60 atoms, 24 k-points, 428 bands, k·p interpolation between the k-points): 2.0 min on 16 vCPUs (AMD EPYC).", "r²SCAN single point with independent-particle optics (60 atoms, 24 k-points, 1 k-point for the optics, 157 empty bands): 47 s on 16 vCPUs (AMD EPYC).", "Together these used 72 vCPU-minutes."]}}